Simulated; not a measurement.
{"subject": "Diffusion of one Au adatom at a close-packed step of Cu(100)", "series": ["Adatoms at a close-packed step of Cu(100), in which the adatom changes", "Au adatoms at a close-packed step of metals' fcc (100) faces, in which the substrate's metal changes"], "substrate": "The cell has Cu₈₀ and one adatom, in 10.07 × 11.54 Å at 84°, and is 22.9 Å high. It was cut from the fcc crystal (a = 3.561 Å in r²SCAN+rVV10), with close-packed rows along x, and its lowest 40 atoms are held. The slab is the vicinal (9 1 1) face, whose straight steps have no kinks and lie only four or five rows apart. The clean slab was relaxed in each semilocal method, also from one random shake, which found nothing lower by over 0.02 eV. No other reconstruction was tried, whatever the real face does.", "method": {"r²SCAN+rVV10": "Plane-wave PAW in the DFT code, with a cutoff of 450 eV (the middle of a smooth one), 3 × 3 k-points centred on Γ, Gaussian smearing of 0.15 eV extrapolated to zero, and a dipole correction. Sites and saddles were run without spin, unless a test of each found a lower magnetic state. Each site and saddle is converged to 0.03 eV/Å on DFT's own forces, and each saddle's DFT curvature along its path is negative or nearly zero, unless a doubt says otherwise. Forces had an SCF tolerance of 1e-6 eV an atom, which is looser than the default. Each energy had the default, and the program's search for lower electronic states.", "PBEsol": "Converged in the same way at its own lattice constant (+0.1%), with a cutoff of 420 eV. Its points began at r²SCAN+rVV10's, and it had no search of its own for other sites or paths.", "RPBE": "Converged in the same way at its own lattice constant (+3.2%), with a cutoff of 420 eV. Its points began at r²SCAN+rVV10's, and it had no search of its own for other sites or paths.", "search": "The learned potential PET-MAD-S v1.6.0, corrected to this case's 23 r²SCAN+rVV10 points, proposed the structures. From 19 unlike places it found 4 sites and traced 6 paths between sites, and 1 exchange with one surface atom, of which DFT followed the lowest if it came within about 0.6 eV of the hops. Every energy here is DFT's, but which sites a saddle joins, and the stability of each point in other directions, rest on that corrected potential.", "left_out": "The energies have no zero-point or thermal part, and no spin–orbit coupling. The cell is neutral, and the surface has no defects but those named."}, "known_errors": ["Against 5 measured barriers along steps, r²SCAN+rVV10's median error is 35% (0.27 eV), and against 10 measured Ehrlich–Schwoebel barriers it is 0.15 eV (120% of their mean size), with 0.68 eV the worst. PBEsol's are 39% and 136%, and RPBE's 30% and 98%. Always guessing the median measured value would err by 18% and 0.05 eV (44%), so both miss our marks. It was noticed afterwards that one measured descent probably counts from a trap at the step's brink. Counted so, r²SCAN+rVV10's median error falls to 0.10 eV (85%), which still misses. Real steps have kinks, at which descent can be easier. On flat faces, mostly of metals, r²SCAN+rVV10's barriers have a median error of 26% against 87 measurements, which misses our mark of 20%.", "Against 26 measured adsorption energies of metal atoms, nearly all on metals, r²SCAN+rVV10's median error is 26% (0.53 eV; always guessing the measured median gives 15%), and it binds too strongly in 21. That misses our mark of 10%.", "A harder search from other starts, begun on another potential, was made for 7 random cases of this sort (1 slower one had not ended, and may do worse). It changed none of 27 barriers by over 0.03 eV, and 1 more had a value in only one of the searches. Rearranged structures are only met by chance, and it met one over 0.1 eV below the usual search's lowest in none of those cases.", "In 4 random cases at steps, one more layer with a finer k-mesh and more vacuum changed barriers by a mean of 0.02 eV (4% of their mean size) and at most 0.05 eV, and adsorption energies by a mean of 0.01 eV (1% or less of their mean size) and at most 0.01 eV. It changed one case's Ehrlich–Schwoebel barriers by more, from +0.09 to -0.06 eV by a hop, and from -0.07 to -0.16 by exchange. Wider terraces weren't tried. "], "meanings": "An adsorption energy is from the clean slab and the free atom, and is negative where the atom binds. The terrace's hop runs along the step, between the first and second rows behind the edge's own. A barrier for descending counts from the lowest site at the brink, or from the terrace's if the brink has none. An Ehrlich–Schwoebel barrier is the descent's saddle less that of the terrace's hop. In an exchange the adatom takes the place of an atom of the edge, and pushes it out to the step's foot. Exchange on the terrace and along the foot isn't covered, though on some (100) faces it is the terrace's easier move.", "energies_eV": {"barrier for hopping on the terrace": {"r²SCAN+rVV10": 0.605, "PBEsol": 0.618, "RPBE": 0.465}, "barrier for hopping along the step's foot": {"r²SCAN+rVV10": 0.33, "PBEsol": 0.337, "RPBE": 0.248}, "barrier for descending by a hop": {"r²SCAN+rVV10": 0.816, "PBEsol": 0.825, "RPBE": 0.558}, "Ehrlich–Schwoebel barrier, by a hop": {"r²SCAN+rVV10": 0.266, "PBEsol": 0.245, "RPBE": 0.126}, "barrier for descending by exchange": {"r²SCAN+rVV10": 0.715, "PBEsol": 0.737, "RPBE": 0.686}, "Ehrlich–Schwoebel barrier, by exchange": {"r²SCAN+rVV10": 0.166, "PBEsol": 0.157, "RPBE": 0.254}, "energy at the step's foot, from the terrace": {"r²SCAN+rVV10": -0.365, "PBEsol": -0.361, "RPBE": -0.198}, "adsorption energy at the step's foot": {"r²SCAN+rVV10": -4.151, "PBEsol": -4.022, "RPBE": -2.897}}, "agreement_between_methods": ["The barrier for hopping along the step's foot spans 0.089 eV among these 3 methods, or 29% of their mean size.", "The adsorption energy at the step's foot spans 1.254 eV among these 3 methods, or 34% of their mean size.", "Of descent by a hop and descent by exchange, descent by a hop is lower in RPBE, while descent by exchange is lower in r²SCAN+rVV10 and PBEsol.", "They agree on the sign of each energy that more than one of them gives."], "rates_per_second": {"about": "At 25, 100, 250 and 400 °C, for crossing one copy of that saddle from the site that its barrier counts from, by transition-state theory with no tunnelling or recrossing. Every method takes r²SCAN+rVV10's prefactors, which treat the adatom alone, on a held slab, as a quantum harmonic oscillator. The prefactors haven't been checked against measurements, and an error of 0.1 eV in a barrier changes a rate 49-fold at 25 °C and 5.6-fold at 400 °C.", "hopping on the terrace": {"prefactor": "2.1e12, 2.1e12, 2.1e12, 2.1e12 (from vibrations of 2.1, 2.1 and 3.3 THz at the site, and 2.0 and 3.5 THz across the saddle)", "r²SCAN+rVV10": "1.2e2, 1.4e4, 3.1e6, 6.1e7", "PBEsol": "7.4e1, 9.3e3, 2.3e6, 4.9e7", "RPBE": "2.9e4, 1.1e6, 6.8e7, 6.8e8", "fastest_over_slowest": "3.9e2, 1.2e2, 30, 14"}, "hopping along the step's foot": {"prefactor": "2.2e12, 2.2e12, 2.2e12, 2.2e12 (from vibrations of 2.0, 2.7 and 3.2 THz at the site, and 2.2 and 3.4 THz across the saddle)", "r²SCAN+rVV10": "5.8e6, 7.7e7, 1.5e9, 7.4e9", "PBEsol": "4.4e6, 6.2e7, 1.2e9, 6.6e9", "RPBE": "1.4e8, 9.8e8, 8.9e9, 3.0e10", "fastest_over_slowest": "32, 16, 7.2, 4.6"}, "descending by a hop": {"prefactor": "2.0e12, 2.0e12, 2.0e12, 2.0e12 (from vibrations of 2.1, 2.1 and 3.3 THz at the site, and 2.1 and 3.6 THz across the saddle)", "r²SCAN+rVV10": "3.2e-2, 1.9e1, 2.8e4, 1.6e6", "PBEsol": "2.3e-2, 1.4e1, 2.3e4, 1.3e6", "RPBE": "7.4e2, 5.9e4, 8.5e6, 1.3e8", "fastest_over_slowest": "3.3e4, 4.0e3, 3.7e2, 1.0e2"}, "descending by exchange": {"prefactor": "2.1e12, 2.1e12, 2.1e12, 2.1e12 (assumed to be that for hopping on the terrace, so these rates may be tenfold off or more)", "r²SCAN+rVV10": "1.7e0, 4.6e2, 2.7e5, 9.2e6", "PBEsol": "7.2e-1, 2.3e2, 1.6e5, 6.3e6", "RPBE": "5.2e0, 1.1e3, 5.1e5, 1.5e7", "fastest_over_slowest": "7.3, 4.9, 3.1, 2.4"}}, "sites_and_saddles_in_r²SCAN+rVV10": {"terrace site": {"nearest_neighbours_A": "3 Cu at 2.53, 1 Cu at 2.54", "distance_beyond_the_edge's_row_A": -3.73, "height_over_the_edge's_row_A": 1.86, "most_displaced_atom_of_the_slab": "Cu, by 0.07 Å", "adatom's_Bader_charge_e": -0.4, "adatom's_Hirshfeld_moment_muB": 0.0, "change_in_the_work_function_eV": 0.0, "atoms_around_the_adatom_A": "Au 0.00 0.00 0.00; Cu -1.29 -1.00 -1.93; Cu 1.29 -1.00 -1.93; Cu 1.30 1.53 -1.55; Cu -1.29 1.53 -1.55; Cu 0.00 0.55 -3.50"}, "saddle on the terrace": {"energy_over_the_terrace_site_eV": 0.605, "nearest_neighbours_A": "2 Cu at 2.43", "distance_beyond_the_edge's_row_A": -3.72, "height_over_the_edge's_row_A": 2.08, "most_displaced_atom_of_the_slab": "Cu, by 0.07 Å", "adatom's_Bader_charge_e": -0.37, "adatom's_Hirshfeld_moment_muB": 0.0, "change_in_the_work_function_eV": 0.02, "adatom's_rough_share_of_the_motion_along_the_path": 0.94, "atoms_around_the_adatom_A": "Au 0.00 0.00 0.00; Cu 0.00 -1.00 -2.22; Cu 0.00 1.60 -1.83; Cu 2.51 1.53 -1.78; Cu -2.51 1.53 -1.78; Cu -2.51 -0.94 -2.15; Cu 2.51 -0.94 -2.16; Cu 1.26 0.58 -3.73; Cu -1.26 0.58 -3.73"}, "site at the brink": {"energy_over_the_terrace_site_eV": 0.055, "nearest_neighbours_A": "2 Cu at 2.53, 2 Cu at 2.54", "distance_beyond_the_edge's_row_A": -1.22, "height_over_the_edge's_row_A": 1.83, "most_displaced_atom_of_the_slab": "Cu, by 0.07 Å", "adatom's_Bader_charge_e": -0.4, "adatom's_Hirshfeld_moment_muB": 0.0, "change_in_the_work_function_eV": 0.01, "atoms_around_the_adatom_A": "Au 0.00 0.00 0.00; Cu 1.30 -1.02 -1.92; Cu -1.29 -1.02 -1.92; Cu 1.28 1.51 -1.58; Cu -1.29 1.51 -1.58; Cu 0.00 0.56 -3.49"}, "saddle of the descent by a hop": {"energy_over_the_terrace_site_eV": 0.871, "nearest_neighbours_A": "2 Cu at 2.43", "distance_beyond_the_edge's_row_A": 0.66, "height_over_the_edge's_row_A": 1.98, "most_displaced_atom_of_the_slab": "Cu, by 0.06 Å", "adatom's_Bader_charge_e": -0.36, "adatom's_Hirshfeld_moment_muB": 0.0, "change_in_the_work_function_eV": 0.11, "adatom's_rough_share_of_the_motion_along_the_path": 0.98, "atoms_around_the_adatom_A": "Au 0.00 0.00 0.00; Cu 1.30 -0.35 -2.02; Cu -1.31 -0.35 -2.02; Cu 0.00 1.24 -3.46; Cu -1.26 -2.82 -2.39; Cu 1.26 -2.82 -2.39; Cu 0.00 -1.28 -3.91"}, "saddle of the descent by exchange": {"energy_over_the_terrace_site_eV": 0.771, "nearest_neighbours_A": "1 Cu at 2.43, 1 Cu at 2.48, 1 Cu at 2.49, 1 Cu at 2.70", "distance_beyond_the_edge's_row_A": -0.77, "height_over_the_edge's_row_A": 1.32, "most_displaced_atom_of_the_slab": "Cu, by 1.35 Å, with its neighbours 1 Cu at 2.31, 1 Cu at 2.36, 1 Au at 2.49, 1 Cu at 2.65 Å", "adatom's_Bader_charge_e": -0.44, "adatom's_Hirshfeld_moment_muB": 0.0, "change_in_the_work_function_eV": 0.05, "adatom's_rough_share_of_the_motion_along_the_path": 0.44, "atoms_around_the_adatom_A": "Au 0.00 0.00 0.00; Cu -0.81 -1.70 -1.54; Cu 1.89 1.10 -1.15; Cu -0.76 2.24 -0.76; Cu 1.76 -1.46 -1.43; Cu 0.53 0.03 -2.98; Cu -3.08 1.02 -1.16; Cu -1.94 0.01 -3.03; Cu 0.60 2.54 -2.67; Cu -3.27 -1.49 -1.52"}, "site at the step's foot": {"energy_over_the_terrace_site_eV": -0.365, "nearest_neighbours_A": "2 Cu at 2.55, 2 Cu at 2.57, 1 Cu at 2.58", "distance_beyond_the_edge's_row_A": 2.56, "height_over_the_edge's_row_A": 0.15, "most_displaced_atom_of_the_slab": "Cu, by 0.06 Å", "adatom's_Bader_charge_e": -0.41, "adatom's_Hirshfeld_moment_muB": 0.0, "change_in_the_work_function_eV": 0.01, "atoms_around_the_adatom_A": "Au 0.00 0.00 0.00; Cu -1.30 -0.95 -1.98; Cu 1.30 -0.95 -1.98; Cu -1.28 1.57 -1.58; Cu 1.28 1.57 -1.58; Cu 0.00 -2.53 -0.50; Cu 2.52 -2.51 -0.52; Cu -2.53 -2.51 -0.52; Cu 0.00 0.56 -3.56"}, "saddle along the step's foot": {"energy_over_the_terrace_site_eV": -0.035, "nearest_neighbours_A": "1 Cu at 2.44, 1 Cu at 2.59, 1 Cu at 2.61, 1 Cu at 2.62", "distance_beyond_the_edge's_row_A": 2.31, "height_over_the_edge's_row_A": 0.44, "most_displaced_atom_of_the_slab": "Cu, by 0.16 Å", "adatom's_Bader_charge_e": -0.39, "adatom's_Hirshfeld_moment_muB": 0.0, "change_in_the_work_function_eV": 0.02, "adatom's_rough_share_of_the_motion_along_the_path": 0.86, "atoms_around_the_adatom_A": "Au 0.00 0.00 0.00; Cu -0.03 -0.68 -2.35; Cu -0.03 1.84 -1.82; Cu 1.23 -2.18 -0.74; Cu -1.28 -2.17 -0.74; Cu 2.50 -0.62 -2.19; Cu -2.56 -0.62 -2.20; Cu 2.49 1.85 -1.85; Cu -2.54 1.85 -1.86; Cu 1.24 0.86 -3.81; Cu -1.29 0.86 -3.80; Cu -0.03 -3.16 -2.65"}}, "clean_surface": {"work_function_eV": {"r²SCAN+rVV10": 4.56, "PBEsol": 4.6, "RPBE": 4.28}}, "free_atom": {"moment_muB": {"r²SCAN+rVV10": 1.0, "PBEsol": 1.0, "RPBE": 1.0}}, "run_times": ["r²SCAN+rVV10 relaxation of a bulk metal in the DFT code (1 atoms): 8 s on 8 vCPUs (AMD EPYC).", "r²SCAN+rVV10 relaxation of a clean slab (80 atoms): 394 s on 16 vCPUs (AMD EPYC).", "search for sites and paths on the learned potential PET-MAD-S v1.6.0 (81 atoms): 326 s on 8 vCPUs (AMD EPYC).", "r²SCAN+rVV10 single points that steer the search in the DFT code, 3 runs (81 atoms): 179 to 205 s each on 16 vCPUs (AMD EPYC, Intel Xeon, Intel Xeon 6975P-C).", "search for sites and paths on the learned potential PET-MAD-S v1.6.0, corrected to the DFT points so far, 2 runs (81 atoms): 468 to 670 s each on 8 vCPUs (AMD EPYC).", "r²SCAN+rVV10 points that settle a minimum, and its search for lower states, in the DFT code, 3 runs (81 atoms): 520 to 1,000 s each on 16 vCPUs (AMD EPYC, AMD EPYC 9755, Intel Xeon 6975P-C).", "r²SCAN+rVV10 points that settle a saddle, and its search for lower states, in the DFT code, 4 runs (81 atoms): 773 to 1,094 s each on 16 vCPUs (AMD EPYC, Intel Xeon, Intel Xeon 6975P-C).", "r²SCAN+rVV10 single point of a clean slab, with the search for lower states, in the DFT code (80 atoms): 399 s on 16 vCPUs (AMD EPYC).", "r²SCAN+rVV10 states of a free atom in the DFT code (1 atoms): 21 s on 8 vCPUs (AMD EPYC).", "r²SCAN+rVV10 single points for the adatom's vibrations in the DFT code, 6 runs (81 atoms): 304 to 1,095 s each on 16 vCPUs (AMD EPYC, Intel Xeon).", "PBEsol relaxation of a bulk metal in the DFT code (1 atoms): 7 s on 8 vCPUs (AMD EPYC).", "PBEsol relaxation of a clean slab, 2 runs (80 atoms): 33 to 232 s each on 16 vCPUs (AMD EPYC).", "PBEsol single point of a clean slab, with the search for lower states, in the DFT code (80 atoms): 256 s on 16 vCPUs (AMD EPYC).", "PBEsol states of a free atom in the DFT code (1 atoms): 10 s on 8 vCPUs (AMD EPYC).", "PBEsol points that settle a minimum, and its search for lower states, in the DFT code, 3 runs (81 atoms): 423 to 762 s each on 16 vCPUs (Intel Xeon).", "PBEsol points that settle a saddle, and its search for lower states, in the DFT code, 4 runs (81 atoms): 388 to 900 s each on 16 vCPUs (AMD EPYC, Intel Xeon).", "RPBE relaxation of a bulk metal in the DFT code (1 atoms): 6 s on 8 vCPUs (AMD EPYC).", "RPBE relaxation of a clean slab, 2 runs (80 atoms): 34 to 230 s each on 16 vCPUs (AMD EPYC).", "RPBE single point of a clean slab, with the search for lower states, in the DFT code (80 atoms): 323 s on 16 vCPUs (AMD EPYC).", "RPBE states of a free atom in the DFT code (1 atoms): 9 s on 8 vCPUs (AMD EPYC).", "RPBE points that settle a minimum, and its search for lower states, in the DFT code, 3 runs (81 atoms): 367 to 599 s each on 16 vCPUs (AMD EPYC, Intel Xeon).", "RPBE points that settle a saddle, and its search for lower states, in the DFT code, 4 runs (81 atoms): 277 to 750 s each on 16 vCPUs (AMD EPYC, Intel Xeon)."]}